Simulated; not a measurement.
{"material": "amorphous Tm₀.₇La₀.₃O₁.₅ on GaN", "family": "amorphous insulators on GaN and silicon carbide", "design": {"channel": "GaN", "host": "Tm", "guest": "La", "share": 0.3, "nitrogen": 0}, "what": "one periodic stack of amorphous Tm₀.₇La₀.₃O₁.₅ and GaN(0001), with two interfaces", "formula": "Ga120La12Tm28H18N120O69", "method": "Quenched from the melt with the learned potential PET-MAD, and partly relaxed in r²SCAN (our DFT code) with the channel's inner planes held. The barriers use this stack's line-up, HSE06 edges for the channel, and dielectric-dependent PBE0 edges for the vibrating glass. The channel is two mirrored halves, whose backs are capped with hydrogen and face each other across a gap.", "check_against_measurements": {"summary": "Barriers for holes were compared with 18 photoemission values from three groups, mostly of simple oxides on GaN. A change of insulator within one group's values was 0.63 eV off, against 1.03 eV for predicting no change, but among the metal oxides alone it was hardly better than predicting no change. Barriers for electrons failed the same check (1.6 eV off, no better than no change), and oxynitrides, the interface's own dipole and the other properties are unchecked.", "properties": {"barrier for holes": {"bar": "missed, with an error in a change of 0.63 eV, where 0.5 was allowed and predicting no change gives 1.03", "least_change_taken_as_resolved": "0.65 eV"}}, "failed": {"barrier for electrons": "an error in a change of 1.63 eV, against a bar of 0.50 and 1.60 for predicting no change"}}, "known_limit": "Against 12 measured cases on GaN and SiC, ten of this method's conduction edges were within about 0.8 eV, as often high as low. MgO's was about 3 eV too low, and that of an oxide of Al and Ti 1.5 eV too high. So a change in the barrier for electrons between insulators was no better than predicting none. Where our DFT code holds a lanthanide's 4f shell in the core, it uses pslibrary's PAW files with an added f projector. That projector was set by agreement with VASP, so a repeat in VASP isn't wholly independent.", "caveats": ["The learned potential treated Tm as Lu. DFT has Tm with its 4f shell in the core, so the edges leave out any 4f levels.", "By our own rule, a cell is partly crystallised if its cations' strongest Bragg peak is over half a perfect crystal's. Glassy ones have 0.15 to 0.4 of it, and some lie between.", "The hybrid's gaps of these glasses can miss those of real films by about 2 eV either way. Silica's is 9.9 eV against a measured 8.9 (Afanas'ev and Stesmans, 2000), and MgO's barriers on GaN are 2.3 eV for holes and 0.1 for electrons, against a measured 1.2 and 2.8 (Supardan and colleagues, 2019)."], "quench_ps": 13.8, "partly_crystallised": false, "strongest_bragg_peak_of_the_cations": 0.281, "barriers_ev": {"electrons": 1.833, "holes": 0.464}, "r2scan_gap_at_one_k_point_ev": 2.042, "largest_force_left_ev_angstrom": 0.04, "structure_from_learned_potential": {"lattice_angstrom": [[9.567, 5.524, 0.0], [-9.567, 5.524, 0.0], [0.0, 0.0, 45.629]], "sites_fractional": [["Ga", 0.9968, 0.4967, 0.613], ["Ga", 0.1604, 0.8281, 0.615], ["Ga", 0.997, 0.9953, 0.6154], ["Ga", 0.1604, 0.3282, 0.615], ["Ga", 0.3265, 0.6644, 0.6132], ["Ga", 0.334, 0.1662, 0.6169], ["Ga", 0.4948, 0.4932, 0.6156], ["Ga", 0.6653, 0.8284, 0.6159], ["Ga", 0.4975, 0.0002, 0.6047], ["Ga", 0.6681, 0.3323, 0.6169], ["Ga", 0.8277, 0.6616, 0.6144], ["Ga", 0.827, 0.1577, 0.6143], ["N", 0.1631, 0.6653, 0.5995], ["N", 0.3279, 0.9971, 0.601], ["N", 0.1653, 0.1625, 0.6018], ["N", 0.3296, 0.4975, 0.6013], ["N", 0.4984, 0.8314, 0.601], ["N", 0.5002, 0.3302, 0.6016], ["N", 0.6594, 0.6612, 0.6009], ["N", 0.8303, 0.9935, 0.6008], ["N", 0.6656, 0.1665, 0.5998], ["N", 0.8296, 0.4966, 0.6005], ["N", 0.996, 0.8298, 0.6007], ["N", 0.9935, 0.326, 0.6006], ["Ga", 0.1659, 0.6667, 0.5573], ["Ga", 0.3297, 1.0, 0.557], ["Ga", 0.1664, 0.166, 0.5586], ["Ga", 0.3331, 0.499, 0.5581], ["Ga", 0.5004, 0.8308, 0.5569], ["Ga", 0.5004, 0.3331, 0.5586], ["Ga", 0.6657, 0.6656, 0.5582], ["Ga", 0.8334, 0.999, 0.558], ["Ga", 0.6695, 0.1699, 0.5567], ["Ga", 0.8326, 0.4998, 0.5579], ["Ga", 0.999, 0.8329, 0.558], ["Ga", 0.9997, 0.3325, 0.5579], ["N", 0.0, 0.5, 0.544], ["N", 0.1667, 0.8333, 0.544], ["N", 0.0, 0.0, 0.544], ["N", 0.1667, 0.3333, 0.544], ["N", 0.3333, 0.6667, 0.544], ["N", 0.3333, 0.1667, 0.544], ["N", 0.5, 0.5, 0.544], ["N", 0.6667, 0.8333, 0.544], ["N", 0.5, 0.0, 0.544], ["N", 0.6667, 0.3333, 0.544], ["N", 0.8333, 0.6667, 0.544], ["N", 0.8333, 0.1667, 0.544], ["Ga", 0.0, 0.5, 0.5011], ["Ga", 0.1667, 0.8333, 0.5011], ["Ga", 0.0, 0.0, 0.5011], ["Ga", 0.1667, 0.3333, 0.5011], ["Ga", 0.3333, 0.6667, 0.5011], ["Ga", 0.3333, 0.1667, 0.5011], ["Ga", 0.5, 0.5, 0.5011], ["Ga", 0.6667, 0.8333, 0.5011], ["Ga", 0.5, 0.0, 0.5011], ["Ga", 0.6667, 0.3333, 0.5011], ["Ga", 0.8333, 0.6667, 0.5011], ["Ga", 0.8333, 0.1667, 0.5011], ["N", 0.1667, 0.6667, 0.487], ["N", 0.3333, 1.0, 0.487], ["N", 0.1667, 0.1667, 0.487], ["N", 0.3333, 0.5, 0.487], ["N", 0.5, 0.8333, 0.487], ["N", 0.5, 0.3333, 0.487], ["N", 0.6667, 0.6667, 0.487], ["N", 0.8333, 1.0, 0.487], ["N", 0.6667, 0.1667, 0.487], ["N", 0.8333, 0.5, 0.487], ["N", 0.0, 0.8333, 0.487], ["N", 1.0, 0.3333, 0.487], ["Ga", 0.1667, 0.6667, 0.4441], ["Ga", 0.3333, 1.0, 0.4441], ["Ga", 0.1667, 0.1667, 0.4441], ["Ga", 0.3333, 0.5, 0.4441], ["Ga", 0.5, 0.8333, 0.4441], ["Ga", 0.5, 0.3333, 0.4441], ["Ga", 0.6667, 0.6667, 0.4441], ["Ga", 0.8333, 1.0, 0.4441], ["Ga", 0.6667, 0.1667, 0.4441], ["Ga", 0.8333, 0.5, 0.4441], ["Ga", 0.0, 0.8333, 0.4441], ["Ga", 1.0, 0.3333, 0.4441], ["N", 0.0, 0.5, 0.4301], ["N", 0.1667, 0.8333, 0.4301], ["N", 0.0, 0.0, 0.4301], ["N", 0.1667, 0.3333, 0.4301], ["N", 0.3333, 0.6667, 0.4301], ["N", 0.3333, 0.1667, 0.4301], ["N", 0.5, 0.5, 0.4301], ["N", 0.6667, 0.8333, 0.4301], ["N", 0.5, 0.0, 0.4301], ["N", 0.6667, 0.3333, 0.4301], ["N", 0.8333, 0.6667, 0.4301], ["N", 0.8333, 0.1667, 0.4301], ["Ga", 0.0, 0.5, 0.3872], ["Ga", 0.1667, 0.8333, 0.3872], ["Ga", 0.0, 0.0, 0.3872], ["Ga", 0.1667, 0.3333, 0.3872], ["Ga", 0.3333, 0.6667, 0.3872], ["Ga", 0.3333, 0.1667, 0.3872], ["Ga", 0.5, 0.5, 0.3872], ["Ga", 0.6667, 0.8333, 0.3872], ["Ga", 0.5, 0.0, 0.3872], ["Ga", 0.6667, 0.3333, 0.3872], ["Ga", 0.8333, 0.6667, 0.3872], ["Ga", 0.8333, 0.1667, 0.3872], ["N", 0.1667, 0.6667, 0.3732], ["N", 0.3333, 1.0, 0.3732], ["N", 0.1667, 0.1667, 0.3732], ["N", 0.3333, 0.5, 0.3732], ["N", 0.5, 0.8333, 0.3732], ["N", 0.5, 0.3333, 0.3732], ["N", 0.6667, 0.6667, 0.3732], ["N", 0.8333, 1.0, 0.3732], ["N", 0.6667, 0.1667, 0.3732], ["N", 0.8333, 0.5, 0.3732], ["N", 0.0, 0.8333, 0.3732], ["N", 1.0, 0.3333, 0.3732], ["H", 0.3333, 1.0, 0.3508], ["H", 0.1667, 0.1667, 0.3508], ["H", 0.3333, 0.5, 0.3508], ["H", 0.5, 0.8333, 0.3508], ["H", 0.6667, 0.6667, 0.3508], ["H", 0.6667, 0.1667, 0.3508], ["H", 0.8333, 0.5, 0.3508], ["H", 0.0, 0.8333, 0.3508], ["H", 1.0, 0.3333, 0.3508], ["Ga", 0.9998, 0.4979, 0.0005], ["Ga", 0.1637, 0.8293, 0.9991], ["Ga", 0.9989, 0.9994, 0.008], ["Ga", 0.1647, 0.3359, 0.9958], ["Ga", 0.3331, 0.6669, 0.9996], ["Ga", 0.3354, 0.1644, 0.9963], ["Ga", 0.5009, 0.5029, 0.9993], ["Ga", 0.6651, 0.8313, 0.0009], ["Ga", 0.4933, 0.9948, 0.9994], ["Ga", 0.6673, 0.333, 0.0085], ["Ga", 0.8293, 0.6658, 0.9998], ["Ga", 0.8353, 0.1669, 0.0011], ["N", 0.1652, 0.665, 0.0144], ["N", 0.3293, 0.9992, 0.0133], ["N", 0.1691, 0.1689, 0.0115], ["N", 0.3313, 0.4971, 0.013], ["N", 0.4993, 0.8333, 0.0146], ["N", 0.498, 0.3322, 0.0134], ["N", 0.6651, 0.6654, 0.0149], ["N", 0.8326, 0.9998, 0.0156], ["N", 0.6637, 0.1628, 0.014], ["N", 0.8333, 0.5012, 0.0151], ["N", 0.9982, 0.8313, 0.0144], ["N", 0.0014, 0.332, 0.0144], ["Ga", 0.1673, 0.6667, 0.0568], ["Ga", 0.3327, 1.0, 0.0562], ["Ga", 0.1695, 0.17, 0.0566], ["Ga", 0.3327, 0.4999, 0.056], ["Ga", 0.4994, 0.8328, 0.057], ["Ga", 0.4977, 0.3334, 0.0573], ["Ga", 0.6663, 0.6663, 0.0571], ["Ga", 0.8316, 0.9996, 0.0583], ["Ga", 0.6659, 0.1639, 0.0578], ["Ga", 0.8356, 0.5021, 0.0581], ["Ga", 0.0003, 0.8314, 0.0577], ["Ga", 0.0014, 0.3337, 0.0568], ["N", 0.0, 0.5, 0.0709], ["N", 0.1667, 0.8333, 0.0709], ["N", 0.0, 0.0, 0.0709], ["N", 0.1667, 0.3333, 0.0709], ["N", 0.3333, 0.6667, 0.0709], ["N", 0.3333, 0.1667, 0.0709], ["N", 0.5, 0.5, 0.0709], ["N", 0.6667, 0.8333, 0.0709], ["N", 0.5, 0.0, 0.0709], ["N", 0.6667, 0.3333, 0.0709], ["N", 0.8333, 0.6667, 0.0709], ["N", 0.8333, 0.1667, 0.0709], ["Ga", 0.0, 0.5, 0.1138], ["Ga", 0.1667, 0.8333, 0.1138], ["Ga", 0.0, 0.0, 0.1138], ["Ga", 0.1667, 0.3333, 0.1138], ["Ga", 0.3333, 0.6667, 0.1138], ["Ga", 0.3333, 0.1667, 0.1138], ["Ga", 0.5, 0.5, 0.1138], ["Ga", 0.6667, 0.8333, 0.1138], ["Ga", 0.5, 0.0, 0.1138], ["Ga", 0.6667, 0.3333, 0.1138], ["Ga", 0.8333, 0.6667, 0.1138], ["Ga", 0.8333, 0.1667, 0.1138], ["N", 0.1667, 0.6667, 0.1279], ["N", 0.3333, 1.0, 0.1279], ["N", 0.1667, 0.1667, 0.1279], ["N", 0.3333, 0.5, 0.1279], ["N", 0.5, 0.8333, 0.1279], ["N", 0.5, 0.3333, 0.1279], ["N", 0.6667, 0.6667, 0.1279], ["N", 0.8333, 1.0, 0.1279], ["N", 0.6667, 0.1667, 0.1279], ["N", 0.8333, 0.5, 0.1279], ["N", 0.0, 0.8333, 0.1279], ["N", 1.0, 0.3333, 0.1279], ["Ga", 0.1667, 0.6667, 0.1708], ["Ga", 0.3333, 1.0, 0.1708], ["Ga", 0.1667, 0.1667, 0.1708], ["Ga", 0.3333, 0.5, 0.1708], ["Ga", 0.5, 0.8333, 0.1708], ["Ga", 0.5, 0.3333, 0.1708], ["Ga", 0.6667, 0.6667, 0.1708], ["Ga", 0.8333, 1.0, 0.1708], ["Ga", 0.6667, 0.1667, 0.1708], ["Ga", 0.8333, 0.5, 0.1708], ["Ga", 0.0, 0.8333, 0.1708], ["Ga", 1.0, 0.3333, 0.1708], ["N", 0.0, 0.5, 0.1848], ["N", 0.1667, 0.8333, 0.1848], ["N", 0.0, 0.0, 0.1848], ["N", 0.1667, 0.3333, 0.1848], ["N", 0.3333, 0.6667, 0.1848], ["N", 0.3333, 0.1667, 0.1848], ["N", 0.5, 0.5, 0.1848], ["N", 0.6667, 0.8333, 0.1848], ["N", 0.5, 0.0, 0.1848], ["N", 0.6667, 0.3333, 0.1848], ["N", 0.8333, 0.6667, 0.1848], ["N", 0.8333, 0.1667, 0.1848], ["Ga", 0.0, 0.5, 0.2277], ["Ga", 0.1667, 0.8333, 0.2277], ["Ga", 0.0, 0.0, 0.2277], ["Ga", 0.1667, 0.3333, 0.2277], ["Ga", 0.3333, 0.6667, 0.2277], ["Ga", 0.3333, 0.1667, 0.2277], ["Ga", 0.5, 0.5, 0.2277], ["Ga", 0.6667, 0.8333, 0.2277], ["Ga", 0.5, 0.0, 0.2277], ["Ga", 0.6667, 0.3333, 0.2277], ["Ga", 0.8333, 0.6667, 0.2277], ["Ga", 0.8333, 0.1667, 0.2277], ["N", 0.1667, 0.6667, 0.2417], ["N", 0.3333, 1.0, 0.2417], ["N", 0.1667, 0.1667, 0.2417], ["N", 0.3333, 0.5, 0.2417], ["N", 0.5, 0.8333, 0.2417], ["N", 0.5, 0.3333, 0.2417], ["N", 0.6667, 0.6667, 0.2417], ["N", 0.8333, 1.0, 0.2417], ["N", 0.6667, 0.1667, 0.2417], ["N", 0.8333, 0.5, 0.2417], ["N", 0.0, 0.8333, 0.2417], ["N", 1.0, 0.3333, 0.2417], ["H", 0.3333, 1.0, 0.2641], ["H", 0.1667, 0.1667, 0.2641], ["H", 0.3333, 0.5, 0.2641], ["H", 0.5, 0.8333, 0.2641], ["H", 0.6667, 0.6667, 0.2641], ["H", 0.6667, 0.1667, 0.2641], ["H", 0.8333, 0.5, 0.2641], ["H", 0.0, 0.8333, 0.2641], ["H", 1.0, 0.3333, 0.2641], ["O", 0.4835, 0.9837, 0.9592], ["Tm", 0.8207, 0.9884, 0.6834], ["O", 0.3379, 0.6737, 0.9597], ["O", 0.4569, 0.8615, 0.7619], ["O", 0.5131, 0.097, 0.7068], ["O", 0.2196, 0.1468, 0.8661], ["O", 0.1495, 0.813, 0.9594], ["Tm", 0.8094, 0.5145, 0.7398], ["La", 0.4334, 0.351, 0.8561], ["O", 0.6819, 0.3154, 0.6565], ["Tm", 0.2415, 0.756, 0.8659], ["Tm", 0.7414, 0.6394, 0.8058], ["Tm", 0.7599, 0.975, 0.8108], ["O", 0.1574, 0.342, 0.9552], ["O", 0.8282, 0.0222, 0.7638], ["O", 0.8523, 0.6065, 0.8423], ["O", 0.9502, 0.9394, 0.8937], ["O", 0.7853, 0.682, 0.7604], ["O", 0.1593, 0.5914, 0.778], ["O", 0.1501, 0.8206, 0.6551], ["O", 0.9665, 0.6322, 0.7087], ["La", 0.9832, 0.9156, 0.756], ["O", 0.4899, 0.1584, 0.7667], ["Tm", 0.6484, 0.6355, 0.6824], ["O", 0.5128, 0.5087, 0.959], ["O", 0.8252, 0.6326, 0.902], ["O", 0.1645, 0.5007, 0.7084], ["Tm", 0.5083, 0.3485, 0.9316], ["Tm", 0.9799, 0.807, 0.6814], ["O", 0.0409, 0.2359, 0.8982], ["Tm", 0.5205, 0.2784, 0.687], ["O", 0.1323, 0.1636, 0.7649], ["Tm", 0.3177, 0.514, 0.6767], ["O", 0.1218, 0.5585, 0.8409], ["O", 0.8369, 0.4921, 0.7871], ["O", 0.2945, 0.8131, 0.711], ["O", 0.6897, 0.8812, 0.9053], ["Tm", 0.5124, 0.7551, 0.8776], ["Tm", 0.3183, 0.0101, 0.7332], ["La", 0.4891, 0.8993, 0.68], ["La", 0.158, 0.1193, 0.9158], ["O", 0.9891, 0.986, 0.6567], ["O", 0.1186, 0.9578, 0.7136], ["O", 0.6194, 0.7479, 0.801], ["O", 0.971, 0.1745, 0.7082], ["O", 0.13, 0.8268, 0.8373], ["O", 0.4658, 0.1359, 0.8321], ["Tm", 0.3464, 0.5216, 0.9308], ["Tm", 0.4093, 0.9692, 0.7996], ["O", 0.8147, 0.8154, 0.7076], ["O", 0.6603, 0.962, 0.7132], ["Tm", 0.9782, 0.6392, 0.9338], ["O", 0.9634, 0.4742, 0.9027], ["O", 0.3469, 0.1665, 0.6568], ["O", 0.4789, 0.4798, 0.6568], ["Tm", 0.6615, 0.0032, 0.9375], ["Tm", 0.849, 0.0519, 0.8794], ["La", 0.135, 0.0595, 0.821], ["Tm", 0.589, 0.109, 0.8682], ["O", 0.0047, 0.4963, 0.6527], ["O", 0.7943, 0.1259, 0.654], ["O", 0.1603, 0.3303, 0.6552], ["O", 0.8311, 0.1573, 0.9615], ["Tm", 0.0348, 0.6294, 0.8096], ["O", 0.1285, 0.7918, 0.9005], ["O", 0.3943, 0.5466, 0.853], ["Tm", 0.136, 0.6552, 0.6821], ["O", 0.2612, 0.3206, 0.816], ["O", 0.4772, 0.6704, 0.7047], ["O", 0.357, 0.1798, 0.9563], ["O", 0.6367, 0.4726, 0.7119], ["O", 0.3967, 0.5456, 0.7599], ["Tm", 0.6616, 0.2883, 0.8054], ["O", 0.3188, 0.6767, 0.6541], ["O", 0.6514, 0.822, 0.6563], ["O", 0.564, 0.4245, 0.8082], ["La", 0.172, 0.1673, 0.6873], ["O", 0.7582, 0.1607, 0.9034], ["Tm", 0.9705, 0.7858, 0.8713], ["O", 0.807, 0.3019, 0.7357], ["La", 0.3848, 0.3276, 0.7683], ["O", 0.5396, 0.6075, 0.9049], ["O", 0.8295, 0.663, 0.9603], ["O", 0.6591, 0.093, 0.7947], ["La", 0.9964, 0.2564, 0.7556], ["O", 0.9086, 0.8723, 0.8101], ["La", 0.3663, 0.6136, 0.8083], ["Tm", 0.292, 0.6581, 0.7415], ["O", 0.9547, 0.1301, 0.8355], ["O", 0.3532, 0.2261, 0.7198], ["La", 0.1208, 0.3571, 0.8543], ["O", 0.2114, 0.9378, 0.7761], ["O", 0.9742, 0.4802, 0.9614], ["O", 0.5872, 0.3072, 0.8914], ["O", 0.6643, 0.9618, 0.8526], ["La", 0.6246, 0.7676, 0.747], ["Tm", 0.3156, 0.8223, 0.9328], ["Tm", 0.8002, 0.4471, 0.8761], ["O", 0.7608, 0.2906, 0.8449], ["La", 0.8772, 0.3199, 0.6835], ["O", 0.3926, 0.8139, 0.8314], ["Tm", 0.6349, 0.0896, 0.7467], ["Tm", 0.7209, 0.7276, 0.9286], ["O", 0.3461, 0.3377, 0.9084], ["Tm", 0.9599, 0.3203, 0.9313], ["O", 0.3041, 0.6512, 0.9006], ["O", 0.6853, 0.8466, 0.9618], ["O", 0.4445, 0.9214, 0.8935], ["O", 0.812, 0.6629, 0.6542]]}, "structure_after_r2scan": {"lattice_angstrom": [[9.567, 5.524, 0.0], [-9.567, 5.524, 0.0], [0.0, 0.0, 45.629]], "sites_fractional": [["Ga", 0.9984, 0.4975, 0.6135], ["Ga", 0.1619, 0.8289, 0.6152], ["Ga", 0.0, 0.9979, 0.6157], ["Ga", 0.1627, 0.3298, 0.6151], ["Ga", 0.3283, 0.6658, 0.6135], ["Ga", 0.3346, 0.168, 0.6172], ["Ga", 0.4971, 0.4948, 0.6158], ["Ga", 0.6673, 0.8301, 0.6159], ["Ga", 0.4993, 0.0021, 0.6052], ["Ga", 0.669, 0.3344, 0.6161], ["Ga", 0.8304, 0.6641, 0.6147], ["Ga", 0.828, 0.1595, 0.6145], ["N", 0.1645, 0.6658, 0.5996], ["N", 0.3294, 0.9986, 0.601], ["N", 0.1671, 0.1643, 0.6014], ["N", 0.332, 0.4995, 0.6012], ["N", 0.4999, 0.8331, 0.6009], ["N", 0.5008, 0.3315, 0.6013], ["N", 0.6616, 0.6627, 0.6009], ["N", 0.8326, 0.9955, 0.6008], ["N", 0.6669, 0.1681, 0.5994], ["N", 0.8324, 0.4992, 0.6004], ["N", 0.9981, 0.832, 0.6007], ["N", 0.9952, 0.3271, 0.6006], ["Ga", 0.1659, 0.6666, 0.5576], ["Ga", 0.3298, 0.0001, 0.5575], ["Ga", 0.1665, 0.1662, 0.5588], ["Ga", 0.3334, 0.4992, 0.5584], ["Ga", 0.5005, 0.8311, 0.5572], ["Ga", 0.5003, 0.3333, 0.5588], ["Ga", 0.6659, 0.6656, 0.5585], ["Ga", 0.8338, 0.9993, 0.5584], ["Ga", 0.6695, 0.17, 0.5568], ["Ga", 0.8331, 0.5003, 0.5582], ["Ga", 0.9991, 0.8332, 0.5584], ["Ga", 0.9999, 0.3326, 0.5582], ["N", 0.0, 0.5, 0.544], ["N", 0.1667, 0.8333, 0.544], ["N", 0.0, 0.0, 0.544], ["N", 0.1667, 0.3333, 0.544], ["N", 0.3333, 0.6667, 0.544], ["N", 0.3333, 0.1667, 0.544], ["N", 0.5, 0.5, 0.544], ["N", 0.6667, 0.8333, 0.544], ["N", 0.5, 0.0, 0.544], ["N", 0.6667, 0.3333, 0.544], ["N", 0.8333, 0.6667, 0.544], ["N", 0.8333, 0.1667, 0.544], ["Ga", 0.0, 0.5, 0.5011], ["Ga", 0.1667, 0.8333, 0.5011], ["Ga", 0.0, 0.0, 0.5011], ["Ga", 0.1667, 0.3333, 0.5011], ["Ga", 0.3333, 0.6667, 0.5011], ["Ga", 0.3333, 0.1667, 0.5011], ["Ga", 0.5, 0.5, 0.5011], ["Ga", 0.6667, 0.8333, 0.5011], ["Ga", 0.5, 0.0, 0.5011], ["Ga", 0.6667, 0.3333, 0.5011], ["Ga", 0.8333, 0.6667, 0.5011], ["Ga", 0.8333, 0.1667, 0.5011], ["N", 0.1667, 0.6667, 0.487], ["N", 0.3333, 1.0, 0.487], ["N", 0.1667, 0.1667, 0.487], ["N", 0.3333, 0.5, 0.487], ["N", 0.5, 0.8333, 0.487], ["N", 0.5, 0.3333, 0.487], ["N", 0.6667, 0.6667, 0.487], ["N", 0.8333, 1.0, 0.487], ["N", 0.6667, 0.1667, 0.487], ["N", 0.8333, 0.5, 0.487], ["N", 0.0, 0.8333, 0.487], ["N", 1.0, 0.3333, 0.487], ["Ga", 0.1667, 0.6667, 0.4441], ["Ga", 0.3333, 1.0, 0.4441], ["Ga", 0.1667, 0.1667, 0.4441], ["Ga", 0.3333, 0.5, 0.4441], ["Ga", 0.5, 0.8333, 0.4441], ["Ga", 0.5, 0.3333, 0.4441], ["Ga", 0.6667, 0.6667, 0.4441], ["Ga", 0.8333, 1.0, 0.4441], ["Ga", 0.6667, 0.1667, 0.4441], ["Ga", 0.8333, 0.5, 0.4441], ["Ga", 0.0, 0.8333, 0.4441], ["Ga", 1.0, 0.3333, 0.4441], ["N", 0.0, 0.5, 0.4301], ["N", 0.1667, 0.8333, 0.4301], ["N", 0.0, 0.0, 0.4301], ["N", 0.1667, 0.3333, 0.4301], ["N", 0.3333, 0.6667, 0.4301], ["N", 0.3333, 0.1667, 0.4301], ["N", 0.5, 0.5, 0.4301], ["N", 0.6667, 0.8333, 0.4301], ["N", 0.5, 0.0, 0.4301], ["N", 0.6667, 0.3333, 0.4301], ["N", 0.8333, 0.6667, 0.4301], ["N", 0.8333, 0.1667, 0.4301], ["Ga", 0.0, 0.5, 0.3872], ["Ga", 0.1667, 0.8333, 0.3872], ["Ga", 0.0, 0.0, 0.3872], ["Ga", 0.1667, 0.3333, 0.3872], ["Ga", 0.3333, 0.6667, 0.3872], ["Ga", 0.3333, 0.1667, 0.3872], ["Ga", 0.5, 0.5, 0.3872], ["Ga", 0.6667, 0.8333, 0.3872], ["Ga", 0.5, 0.0, 0.3872], ["Ga", 0.6667, 0.3333, 0.3872], ["Ga", 0.8333, 0.6667, 0.3872], ["Ga", 0.8333, 0.1667, 0.3872], ["N", 0.1667, 0.6667, 0.3732], ["N", 0.3333, 1.0, 0.3732], ["N", 0.1667, 0.1667, 0.3732], ["N", 0.3333, 0.5, 0.3732], ["N", 0.5, 0.8333, 0.3732], ["N", 0.5, 0.3333, 0.3732], ["N", 0.6667, 0.6667, 0.3732], ["N", 0.8333, 1.0, 0.3732], ["N", 0.6667, 0.1667, 0.3732], ["N", 0.8333, 0.5, 0.3732], ["N", 0.0, 0.8333, 0.3732], ["N", 1.0, 0.3333, 0.3732], ["H", 0.3333, 1.0, 0.3508], ["H", 0.1667, 0.1667, 0.3508], ["H", 0.3333, 0.5, 0.3508], ["H", 0.5, 0.8333, 0.3508], ["H", 0.6667, 0.6667, 0.3508], ["H", 0.6667, 0.1667, 0.3508], ["H", 0.8333, 0.5, 0.3508], ["H", 0.0, 0.8333, 0.3508], ["H", 1.0, 0.3333, 0.3508], ["Ga", 0.0016, 0.5005, 0.0003], ["Ga", 0.1676, 0.8333, 0.9993], ["Ga", 0.0006, 0.0014, 0.0074], ["Ga", 0.1686, 0.3396, 0.9956], ["Ga", 0.3351, 0.6695, 0.9994], ["Ga", 0.3392, 0.1672, 0.996], ["Ga", 0.5028, 0.5056, 0.9994], ["Ga", 0.6675, 0.8347, 0.9998], ["Ga", 0.4973, 0.9977, 1.0], ["Ga", 0.6698, 0.335, 0.0085], ["Ga", 0.8313, 0.6682, 0.9995], ["Ga", 0.8384, 0.1705, 0.0006], ["N", 0.1674, 0.6676, 0.0144], ["N", 0.3328, 0.0025, 0.0137], ["N", 0.1716, 0.1709, 0.0114], ["N", 0.3336, 0.5002, 0.0133], ["N", 0.5019, 0.8349, 0.0147], ["N", 0.5006, 0.3346, 0.0137], ["N", 0.6679, 0.6691, 0.0147], ["N", 0.835, 0.0029, 0.0153], ["N", 0.6673, 0.1658, 0.0145], ["N", 0.8353, 0.5037, 0.0151], ["N", 0.0006, 0.8338, 0.0144], ["N", 0.0046, 0.3353, 0.0143], ["Ga", 0.1675, 0.6669, 0.0565], ["Ga", 0.333, 0.0004, 0.0561], ["Ga", 0.1698, 0.1703, 0.0561], ["Ga", 0.3327, 0.5002, 0.0559], ["Ga", 0.4997, 0.8328, 0.0567], ["Ga", 0.4979, 0.3337, 0.057], ["Ga", 0.6666, 0.667, 0.0567], ["Ga", 0.8317, 0.9998, 0.0578], ["Ga", 0.6663, 0.1642, 0.0576], ["Ga", 0.8358, 0.5025, 0.0578], ["Ga", 0.0004, 0.8317, 0.0574], ["Ga", 0.0018, 0.334, 0.0564], ["N", 0.0, 0.5, 0.0709], ["N", 0.1667, 0.8333, 0.0709], ["N", 0.0, 0.0, 0.0709], ["N", 0.1667, 0.3333, 0.0709], ["N", 0.3333, 0.6667, 0.0709], ["N", 0.3333, 0.1667, 0.0709], ["N", 0.5, 0.5, 0.0709], ["N", 0.6667, 0.8333, 0.0709], ["N", 0.5, 0.0, 0.0709], ["N", 0.6667, 0.3333, 0.0709], ["N", 0.8333, 0.6667, 0.0709], ["N", 0.8333, 0.1667, 0.0709], ["Ga", 0.0, 0.5, 0.1138], ["Ga", 0.1667, 0.8333, 0.1138], ["Ga", 0.0, 0.0, 0.1138], ["Ga", 0.1667, 0.3333, 0.1138], ["Ga", 0.3333, 0.6667, 0.1138], ["Ga", 0.3333, 0.1667, 0.1138], ["Ga", 0.5, 0.5, 0.1138], ["Ga", 0.6667, 0.8333, 0.1138], ["Ga", 0.5, 0.0, 0.1138], ["Ga", 0.6667, 0.3333, 0.1138], ["Ga", 0.8333, 0.6667, 0.1138], ["Ga", 0.8333, 0.1667, 0.1138], ["N", 0.1667, 0.6667, 0.1279], ["N", 0.3333, 1.0, 0.1279], ["N", 0.1667, 0.1667, 0.1279], ["N", 0.3333, 0.5, 0.1279], ["N", 0.5, 0.8333, 0.1279], ["N", 0.5, 0.3333, 0.1279], ["N", 0.6667, 0.6667, 0.1279], ["N", 0.8333, 1.0, 0.1279], ["N", 0.6667, 0.1667, 0.1279], ["N", 0.8333, 0.5, 0.1279], ["N", 0.0, 0.8333, 0.1279], ["N", 1.0, 0.3333, 0.1279], ["Ga", 0.1667, 0.6667, 0.1708], ["Ga", 0.3333, 1.0, 0.1708], ["Ga", 0.1667, 0.1667, 0.1708], ["Ga", 0.3333, 0.5, 0.1708], ["Ga", 0.5, 0.8333, 0.1708], ["Ga", 0.5, 0.3333, 0.1708], ["Ga", 0.6667, 0.6667, 0.1708], ["Ga", 0.8333, 1.0, 0.1708], ["Ga", 0.6667, 0.1667, 0.1708], ["Ga", 0.8333, 0.5, 0.1708], ["Ga", 0.0, 0.8333, 0.1708], ["Ga", 1.0, 0.3333, 0.1708], ["N", 0.0, 0.5, 0.1848], ["N", 0.1667, 0.8333, 0.1848], ["N", 0.0, 0.0, 0.1848], ["N", 0.1667, 0.3333, 0.1848], ["N", 0.3333, 0.6667, 0.1848], ["N", 0.3333, 0.1667, 0.1848], ["N", 0.5, 0.5, 0.1848], ["N", 0.6667, 0.8333, 0.1848], ["N", 0.5, 0.0, 0.1848], ["N", 0.6667, 0.3333, 0.1848], ["N", 0.8333, 0.6667, 0.1848], ["N", 0.8333, 0.1667, 0.1848], ["Ga", 0.0, 0.5, 0.2277], ["Ga", 0.1667, 0.8333, 0.2277], ["Ga", 0.0, 0.0, 0.2277], ["Ga", 0.1667, 0.3333, 0.2277], ["Ga", 0.3333, 0.6667, 0.2277], ["Ga", 0.3333, 0.1667, 0.2277], ["Ga", 0.5, 0.5, 0.2277], ["Ga", 0.6667, 0.8333, 0.2277], ["Ga", 0.5, 0.0, 0.2277], ["Ga", 0.6667, 0.3333, 0.2277], ["Ga", 0.8333, 0.6667, 0.2277], ["Ga", 0.8333, 0.1667, 0.2277], ["N", 0.1667, 0.6667, 0.2417], ["N", 0.3333, 1.0, 0.2417], ["N", 0.1667, 0.1667, 0.2417], ["N", 0.3333, 0.5, 0.2417], ["N", 0.5, 0.8333, 0.2417], ["N", 0.5, 0.3333, 0.2417], ["N", 0.6667, 0.6667, 0.2417], ["N", 0.8333, 1.0, 0.2417], ["N", 0.6667, 0.1667, 0.2417], ["N", 0.8333, 0.5, 0.2417], ["N", 0.0, 0.8333, 0.2417], ["N", 1.0, 0.3333, 0.2417], ["H", 0.3333, 1.0, 0.2641], ["H", 0.1667, 0.1667, 0.2641], ["H", 0.3333, 0.5, 0.2641], ["H", 0.5, 0.8333, 0.2641], ["H", 0.6667, 0.6667, 0.2641], ["H", 0.6667, 0.1667, 0.2641], ["H", 0.8333, 0.5, 0.2641], ["H", 0.0, 0.8333, 0.2641], ["H", 1.0, 0.3333, 0.2641], ["O", 0.4916, 0.992, 0.9605], ["Tm", 0.8268, 0.996, 0.6831], ["O", 0.3398, 0.677, 0.9599], ["O", 0.462, 0.8693, 0.7629], ["O", 0.5255, 0.1075, 0.7065], ["O", 0.2307, 0.1465, 0.8671], ["O", 0.159, 0.8241, 0.9598], ["Tm", 0.8172, 0.5262, 0.7398], ["La", 0.4491, 0.3563, 0.856], ["O", 0.683, 0.3215, 0.6554], ["Tm", 0.2386, 0.7415, 0.866], ["Tm", 0.7574, 0.6529, 0.8062], ["Tm", 0.7781, 0.9928, 0.8111], ["O", 0.1665, 0.3474, 0.9553], ["O", 0.8363, 0.0399, 0.7635], ["O", 0.8736, 0.621, 0.8421], ["O", 0.9606, 0.9438, 0.8984], ["O", 0.7997, 0.6978, 0.7606], ["O", 0.1628, 0.5833, 0.7773], ["O", 0.1536, 0.8198, 0.6548], ["O", 0.9709, 0.6349, 0.7077], ["La", 0.9933, 0.9386, 0.7564], ["O", 0.502, 0.1695, 0.767], ["Tm", 0.655, 0.6431, 0.6826], ["O", 0.513, 0.5101, 0.9598], ["O", 0.845, 0.6459, 0.9012], ["O", 0.1726, 0.503, 0.7096], ["Tm", 0.5254, 0.3603, 0.932], ["Tm", 0.9886, 0.8142, 0.682], ["O", 0.0611, 0.2495, 0.8983], ["Tm", 0.5235, 0.2858, 0.6868], ["O", 0.1453, 0.1868, 0.7612], ["Tm", 0.3245, 0.5169, 0.677], ["O", 0.1276, 0.558, 0.8395], ["O", 0.8468, 0.5045, 0.7869], ["O", 0.3008, 0.8182, 0.7111], ["O", 0.7083, 0.8983, 0.9047], ["Tm", 0.5303, 0.7758, 0.8776], ["Tm", 0.3292, 0.0176, 0.7338], ["La", 0.495, 0.9039, 0.6805], ["La", 0.1764, 0.1316, 0.9167], ["O", 0.9968, 0.9932, 0.6566], ["O", 0.1272, 0.9647, 0.7142], ["O", 0.6352, 0.763, 0.8021], ["O", 0.9733, 0.1864, 0.7062], ["O", 0.1476, 0.8331, 0.8369], ["O", 0.4786, 0.1495, 0.8327], ["Tm", 0.3618, 0.533, 0.9301], ["Tm", 0.4217, 0.9771, 0.8014], ["O", 0.822, 0.8233, 0.7072], ["O", 0.6667, 0.9674, 0.7134], ["Tm", 0.9921, 0.6521, 0.9339], ["O", 0.9922, 0.496, 0.9023], ["O", 0.3479, 0.1705, 0.6568], ["O", 0.487, 0.4833, 0.6568], ["Tm", 0.6661, 0.0153, 0.9356], ["Tm", 0.8698, 0.0661, 0.8801], ["La", 0.1545, 0.0658, 0.821], ["Tm", 0.6061, 0.1234, 0.8685], ["O", 0.0097, 0.4953, 0.6529], ["O", 0.7883, 0.1272, 0.6536], ["O", 0.17, 0.3333, 0.6547], ["O", 0.836, 0.1698, 0.9613], ["Tm", 0.0463, 0.6382, 0.8084], ["O", 0.1483, 0.8078, 0.9006], ["O", 0.4039, 0.5522, 0.8539], ["Tm", 0.142, 0.6563, 0.6826], ["O", 0.2775, 0.3225, 0.8156], ["O", 0.4841, 0.6767, 0.7047], ["O", 0.3661, 0.1882, 0.9563], ["O", 0.6439, 0.4801, 0.7119], ["O", 0.4145, 0.559, 0.7605], ["Tm", 0.6719, 0.2992, 0.8051], ["O", 0.3244, 0.6789, 0.654], ["O", 0.6561, 0.8254, 0.656], ["O", 0.5774, 0.4389, 0.8084], ["La", 0.1757, 0.1738, 0.689], ["O", 0.7818, 0.1823, 0.9029], ["Tm", 0.9904, 0.8041, 0.8713], ["O", 0.8174, 0.3159, 0.736], ["La", 0.3975, 0.3367, 0.7683], ["O", 0.5572, 0.6259, 0.9058], ["O", 0.8365, 0.6694, 0.9602], ["O", 0.6629, 0.0988, 0.7957], ["La", 0.0187, 0.2915, 0.753], ["O", 0.9239, 0.8846, 0.8105], ["La", 0.3864, 0.6248, 0.8093], ["Tm", 0.3041, 0.665, 0.7421], ["O", 0.9728, 0.1388, 0.836], ["O", 0.3616, 0.2331, 0.7196], ["La", 0.1396, 0.3621, 0.8535], ["O", 0.2239, 0.9552, 0.7771], ["O", 0.9747, 0.4857, 0.9614], ["O", 0.6067, 0.3214, 0.8914], ["O", 0.6833, 0.9803, 0.8529], ["La", 0.6365, 0.7777, 0.7476], ["Tm", 0.3281, 0.8341, 0.9328], ["Tm", 0.8226, 0.4596, 0.8758], ["O", 0.7736, 0.3023, 0.8442], ["La", 0.8688, 0.3222, 0.6836], ["O", 0.4077, 0.8226, 0.835], ["Tm", 0.6497, 0.0989, 0.7475], ["Tm", 0.7465, 0.7508, 0.9268], ["O", 0.3658, 0.3505, 0.9081], ["Tm", 0.9729, 0.3308, 0.9308], ["O", 0.3251, 0.6715, 0.9011], ["O", 0.6936, 0.8576, 0.9611], ["O", 0.4859, 0.948, 0.899], ["O", 0.8189, 0.6702, 0.6542]]}, "definitions": "The barrier for holes is the channel's valence edge less the insulator's, and that for electrons is the insulator's conduction edge less the channel's. By our own rule, the glass's valence edge passes over one filled level for every 20 anions, which in oxides usually puts it 0.2 to 0.7 eV under the highest, and with nitrogen can put it further. Its conduction edge passes over up to as many empty levels that are spread over fewer than ten atoms.", "run_times": ["r²SCAN and HSE06 on the channel's crystal in our DFT code (4 atoms): 11 s on 16 vCPUs (Intel Xeon).", "melt, quench and vibrations of the glass with PET-MAD, 6 runs (100 atoms): 1,461 to 2,116 s each on 4 vCPUs (AMD EPYC).", "r²SCAN relaxation of the glass in our DFT code, 6 runs (100 atoms): 151 to 669 s each on 16 vCPUs (AMD EPYC, Intel Xeon).", "levels of the glass in our DFT code, once with HSE06 and twice with dielectric-dependent PBE0, 6 runs (100 atoms): 406 to 1,435 s each on 16 vCPUs (Intel Xeon).", "melt and quench of the insulator on the channel with PET-MAD, 10 runs (277 atoms): 900 to 4,886 s each on 16 vCPUs (AMD EPYC).", "r²SCAN relaxation of the stack in our DFT code, 10 runs (367 atoms): 491 to 1,973 s each on 16 vCPUs (AMD EPYC, Intel Xeon)."]}